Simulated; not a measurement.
{"formula": "WMo", "space_group": "P4/nmm", "property": "surface energy and work function", "of": {"face": "(0 0 1)", "terminations": ["2 Mo, with WMo at 1.58 Å beneath it as cut", "WMo, with 2 W at 1.58 Å beneath it as cut"]}, "method": {"name": "r²SCAN on a slab", "program": "dft", "known_error": "In our r²SCAN tests, work functions were 0.2 eV too low on average and up to 0.7 (37 faces of 16 crystals), and five elements' mean surface energies within 21% of measurement; compounds' are untested."}, "notes": ["The surface stress is rough: in our test on one face of a metal, it went from 0.8 to 1.9 N/m with the mesh and the thickness.", "The cut breaks 40.1 W–Mo (2.73 to 3.16 Å) and 20.0 Mo–Mo (2.74 Å) bonds per nm², for the two new faces together.", "The slab's two sides differ, so its energy and stress are their means, and any pair of numbers is in the order of the terminations.", "The slab is bare and stoichiometric. A learned potential (PET-OMat) chose its cut and starting positions, from which r²SCAN relaxed it, with its middle held. A reconstruction may have been missed, and no other thickness was tried.", "The values leave out spin–orbit coupling."], "structure": {"origin_choice": 2, "cell": {"a": 4.469, "c": 6.321}, "sites": [["W", "2a", 0.75, 0.25, 0], ["W", "2c", 0.25, 0.25, 0.2512], ["Mo", "2b", 0.75, 0.25, 0.5], ["Mo", "2c", 0.25, 0.25, 0.7499]], "relaxed_in": "r²SCAN", "starting_structure": "a calculated one from the Alexandria database", "slab": {"atoms": 16, "thickness_A": 12.6, "surface_cell": {"a": 4.47, "b": 4.47, "gamma": 90.0}}}, "values": {"mean_surface_energy_J_per_m2": 3.78, "work_function_eV": [3.77, 3.94], "mean_tensile_surface_stress_averaged_over_directions_N_per_m": 2.9, "outer_atoms_move_out_from_slab_middle_A": [{"Mo": -0.15}, {"Mo": -0.14, "W": -0.16}]}, "ground_state": {"method": "r²SCAN", "program": "dft", "energy_above_hull_meV_per_atom": 7, "magnetic_order": "none"}, "notes_on_the_results": {"notes": ["Another cut of this face gives 3.5 J/m².", "The remaining notes are on the crystal's structure and ground state.", "The crystal lies 7 meV per atom above another structure of this formula, one from OQMD in space group Pm-3m."]}, "run_times": {"this_property": ["The learned potential PET-OMat, first guess at the structure, which DFT may not use (8 atoms): 8 s on 4 vCPUs (AMD EPYC).", "The learned potential PET-OMat, screening and relaxations of candidate slabs, 4 runs (at most 112 atoms): from 25 s (1 face) to 2.0 min (13 faces) on 16 vCPUs (AMD EPYC), summing to 3.4 min.", "r²SCAN relaxation in a fixed cell, 5 runs (cell with vacuum): from 14 s (16 atoms, 81 k-points, 6 steps) to 35 s (24 atoms, 45 k-points, 6 steps) on 16 vCPUs (AMD EPYC), summing to 2.1 min.", "r²SCAN single point, 4 runs (cell with vacuum): from 14 s (16 atoms, 169 k-points) to 34 s (24 atoms, 91 k-points) on 16 vCPUs (AMD EPYC), summing to 1.8 min.", "r²SCAN single point, 4 runs: from 25 s (8 atoms, 1,859 k-points) to 67 s (8 atoms, 1,638 k-points) on 4 vCPUs (Intel Xeon), summing to 3.3 min.", "Together these used 2.2 vCPU-hours.", "These runs were for 5 cuts of its faces together."]}}